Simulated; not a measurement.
{"formula": "LiBa2ReO6", "space_group": "Fm-3m", "property": "elastic stiffness", "method": {"name": "r²SCAN, from the stresses under strains of about 1% with the atoms relaxed, at 0 K", "program": "dft", "known_error": "In our tests of r²SCAN on semiconductors and insulators without moments, the bulk modulus was typically 6% from the measured one (167 crystals), and the shear modulus 4%, mostly too high (57)."}, "notes": ["The constants are the independent ones, in Voigt's notation.", "The first three moduli are a polycrystal's, as Hill's means of Reuss's and Voigt's bounds, and they give the sound speeds and the Debye temperature. The hydrostatic bulk modulus is a single crystal's, in the limit of zero pressure. The minimum conductivity is Cahill's estimate of what vibrations alone would carry in the same solid fully disordered, at high temperature, and isn't the crystal's.", "An elastically stable crystal can still have unstable vibrations.", "The values leave out spin–orbit coupling.", "The remaining notes are on the crystal's structure and ground state.", "The gap in r²SCAN is typically 20 to 30% too narrow, by our tests."], "values": {"bulk_modulus_GPa": 94.4, "shear_modulus_GPa": 48.9, "young_modulus_GPa": 125, "poisson_ratio": 0.28, "elastically_stable": true, "elastic_constants_GPa": {"C11": 133, "C12": 75.0, "C44": 69.3}, "density_g_per_cm3": 6.99, "hydrostatic_bulk_modulus_GPa": 94.4, "bulk_modulus_bounds_GPa": [94.4, 94.4], "shear_modulus_bounds_GPa": [44.5, 53.2], "universal_anisotropy_index": 0.98, "bulk_over_shear_modulus": 1.93, "young_moduli_along_x_y_z_GPa": [79.0, 79.0, 79.0], "linear_compressibilities_along_x_y_z_per_TPa": [3.53, 3.53, 3.53], "longitudinal_sound_speed_km_per_s": 4.78, "transverse_sound_speed_km_per_s": 2.64, "mean_sound_speed_km_per_s": 2.95, "debye_temperature_K": 369, "minimum_lattice_thermal_conductivity_W_per_m_K": 0.99}, "structure": {"cell": {"a": 8.123}, "sites": [["Li", "4a", 0, 0, 0], ["Ba", "8c", 0.25, 0.25, 0.25], ["Re", "4b", 0.5, 0.5, 0.5], ["O", "24e", 0.2685, 0, 0]], "relaxed_in": "r²SCAN", "starting_structure": "a calculated one from the Materials Project"}, "ground_state": {"method": "r²SCAN", "program": "dft", "energy_above_hull_meV_per_atom": 0, "magnetic_order": "none"}, "run_times": {"this_property": ["r²SCAN relaxation in a fixed cell for the elastic constants, 3 runs (10 atoms, 5×5×5 k-mesh): from 8 s (1 step) to 17 s (4 steps) on 4 vCPUs (AMD EPYC), summing to 41 s."]}}